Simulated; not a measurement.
{"step": "Ta((CH3)3CN)(N(CH3)2)2* → Ta(N(CH3)2)2* + (CH3)3CN*", "face": "ε-TaN(10-11)", "about": "Part of a network of reactions for the thermal atomic layer deposition of TaN on itself. The slab was cut from the crystal at rev-vdW-DF2's lattice (a = 5.210, c = 2.913 Å), and is 9.2 Å thick, with its lowest 58% of atoms held and N outermost. In rev-vdW-DF2 it had the lowest surface energy of 12 endings with the film's own formula, of 4 low-index faces that aren't polar, each in its smallest cell. In rev-vdW-DF2's tests of this slab with Cl, CO and an adatom, a finer k-mesh than the energies' moved an energy of adsorption by up to 0.02 eV (0.7%), a wider cell (where the site was the same) by 0.006 eV (0.3%), and more held layers by 0.03 eV (1.1%), where the percentages are of those energies' mean size. Vibrations are taken on a rigid slab, so by the reduced mass the stretch of a bond to one of its N, other than H's, can be a quarter or more too low. The film is taken to be this form of the crystal, though it may grow in another, or be amorphous.", "method": "Plane-wave PAW DFT in our DFT code. rev-vdW-DF2 made the structures and vibrations, from starts that learned potentials proposed, and r²SCAN+rVV10, optB88-vdW and RPBE are single points on those structures. optB88-vdW is close kin to rev-vdW-DF2, so their agreement shows little, and RPBE has no dispersion, so it binds large fragments too weakly. A star marks what is adsorbed. Each fragment is alone in its cell on a clean face, where a film that grows is crowded and rough. Energies are electronic, with no zero-point energy unless they say so. The slab is Ta84N84, with its lowest 98 atoms held, in a cell of 1.96 nm² by 27.5 Å, with a dipole correction. Its k-mesh is 2×2 shifted for structures and 2×2 shifted for energies, which are extrapolated from a Gaussian smearing of 0.2 eV. Each energy had a search for lower electronic states. rev-vdW-DF2's also tested for a magnet, and the other methods have spin only where it found one. Wavenumbers are with the slab held still, so by the reduced mass the stretch of a bond to one of its atoms is too low, by up to about half where that atom is much the lighter. Reactants and products are each at their lowest found, and apart, from runs that aren't among those timed here. Atoms count as bonded within 1.22 times the sum of their covalent radii plus 0.1 Å, and hollows of different stacking aren't told apart.", "search": "The learned potential PET-MAD began 18 scans and 40 guesses with the bonds half made, and refined the lowest, which it also tried at 24 other places. Another learned potential climbed from 32 copies of the lowest tops. DFT tried 3 of the lowest paths, and a lower one may exist. Moves between sites and conformers are taken to be faster than the step. One calculator jumped between all these structures, which is the likely cause of any warning on its trajectory's energy.", "known_errors": ["Against 15 barriers of small molecules on Ru, Rh, Ir and NiAl, derived from measurements (three are those of functionals that match molecular beams, one of them RPBE), the mean absolute error was 0.41 eV (46% of the mean size) in rev-vdW-DF2, 0.50 (55%) in r²SCAN+rVV10, 0.35 (39%) in optB88-vdW and 0.16 (18%) in RPBE. On average rev-vdW-DF2 put the 7 from the gas 0.56 eV (77%) too low, the 5 splittings on the surface 0.29 eV (31%) too low and the 3 recombinations 0.28 eV (22%) too high. In rev-vdW-DF2, 29 differences between them of over 0.2 eV (0.87 on average) were 58% off, and 86% had the right sign. So rev-vdW-DF2 missed our pass mark (0.2 eV and 25%, with differences under 50% off and 85% right in sign). RPBE met it. Trends between faces are barely tested. No measured case had a halogen, a precursor or a large ligand, or was on Mo or a silicide.", "In all 26 whole reactions that were checked against tabulated enthalpies (of metal halides, carbonyls and RuO₄), all four methods put the way from the gaseous precursor to the film too far uphill, by a mean 1.6 to 1.9 eV a molecule (47% to 57% of the mean size). Their spread doesn't show this error, and how it's shared among the steps is unknown.", "A random 162 steps were searched again on PET-MAD alone, about three times as hard and from another seed. In rev-vdW-DF2 its top was over 0.1 eV lower (about 14% of a typical barrier) in 24, and that much higher in 11. Only 10 of the lower ones were converged saddles that lead to the products, and those were at most 0.5 eV lower.", "As a test of the program alone, VASP made r²SCAN+rVV10 single points on the same structures for 1099 steps of smaller fragments without spin. Its barriers differed from our DFT code's by a mean 0.004 eV (0.6% of their mean size), and by at most 0.03."], "outcome": "The top is a saddle that was converged on DFT's forces, with a negative curvature along its mode. DFT relaxations from its two sides gave the structures before and after it. Those could stop at 0.05 eV/Å, so either may be a shelf and no true minimum.", "top_above_the_reactants_eV": {"rev-vdW-DF2": 1.03, "r²SCAN+rVV10": 1.11, "optB88-vdW": 1.09, "RPBE": 1.19, "range": "0.16 eV, 14% of their mean size (0.08 eV without RPBE)"}, "reaction_energy_eV": {"rev-vdW-DF2": 0.0, "r²SCAN+rVV10": 0.06, "optB88-vdW": 0.09, "RPBE": -0.13, "range": "0.22 eV, of values near zero (0.09 eV without RPBE)", "signs": "differ, but only by RPBE's"}, "rates": {"about": "By transition-state theory, at kT/h over the highest in free energy of the top and the two sides, with no tunnelling, diffusion or count of equivalent paths. Where two fragments meet, a constant is per site, and is to be multiplied by both coverages. The adsorbate's atoms vibrate harmonically on a rigid slab, with imaginary modes and those under 50 cm⁻¹ raised to that, which understates the entropy of what is loosely bound.", "°C": [200, 300, 400], "forward": {"rev-vdW-DF2_zero_point_change_to_the_top_eV": -0.01, "rev-vdW-DF2_prefactor_over_the_top_at_300_°C_per_s": "2.7e+12", "log10_rate_constant_per_s": {"rev-vdW-DF2": [1.5, 3.4, 4.8], "r²SCAN+rVV10": [0.7, 2.8, 4.2], "optB88-vdW": [1.0, 3.0, 4.4], "RPBE": [-0.1, 2.1, 3.6], "range": [1.6, 1.3, 1.2], "range_without_RPBE": [0.8, 0.6, 0.6]}}, "backward": {"rev-vdW-DF2_zero_point_change_to_the_top_eV": 0.01, "rev-vdW-DF2_prefactor_over_the_top_at_300_°C_per_s": "4.1e+11", "log10_rate_constant_per_s": {"rev-vdW-DF2": [0.5, 2.4, 3.8], "r²SCAN+rVV10": [0.3, 2.3, 3.6], "optB88-vdW": [1.0, 2.8, 4.1], "RPBE": [-2.5, -0.1, 1.7], "range": [3.5, 2.9, 2.4], "range_without_RPBE": [0.7, 0.5, 0.5]}}}, "in_rev-vdW-DF2": {"apart": {"Ta((CH3)3CN)(N(CH3)2)2*": "Ta to 1 N and 4 Ta; N to 1 Ta (×2)", "Ta(N(CH3)2)2*": "Ta to 2 N and 4 Ta; N to 1 Ta", "(CH3)3CN*": "N to 3 Ta"}, "along_the_path": {"before": {"eV_against_the_top_on_the_structures_mesh": -0.6, "parting_Ta1–N15_Å": 2.17, "bonded": "Ta to 2 N and 4 Ta; C to 1 Ta; H to 1 Ta; N to 2 Ta; N to 1 Ta"}, "top": {"eV_against_the_top_on_the_structures_mesh": 0.0, "parting_Ta1–N15_Å": 3.4, "bonded": "Ta to 2 N and 3 Ta; N to 3 Ta; N to 1 Ta"}, "after": {"eV_against_the_top_on_the_structures_mesh": -0.32, "parting_Ta1–N15_Å": 4.15, "bonded": "Ta to 2 N and 4 Ta; N to 2 Ta; N to 1 Ta"}}, "at_the_top": {"bonds_to_the_slab_Å": {"Ta1–N(s)": [1.96, 2.21], "Ta1–Ta(s)": [2.9, 2.98, 3.01], "N15–Ta(s)": [2.05, 2.28, 2.62], "N20–Ta(s)": [2.22]}, "own_bonds_Å": {"C2–C6": 1.54, "C6–C7": 1.53, "C6–C11": 1.54, "C6–N15": 1.5, "Ta1–N20": 2.17, "C16–N20": 1.48, "N20–C21": 1.48, "Ta1–N29": 2.03, "C25–N29": 1.46, "N29–C30": 1.46}, "bader_charge_e": -0.37, "bader_charges_e": {"Ta1": 1.74, "C2": -0.01, "C6": 0.34, "C7": 0.01, "C11": -0.03, "N15": -1.32, "C16": 0.29, "N20": -1.21, "C21": 0.27, "C25": 0.33, "N29": -1.12, "C30": 0.33}, "work_function_eV": {"clean": 4.27, "with_it": 3.43}, "d_band_centre_of_the_bonded_atoms_when_clean_eV": 0.92, "largest_move_of_a_slab_atom_Å": 0.18, "wavenumbers_cm-1": "29 59 63 74 90 97 103 119 126 142 155 175 185 191 215 220 239 243 251 252 258 269 275 284 316 337 352 362 394 428 459 479 482 527 595 755 872 873 894 912 915 940 990 1007 1012 1031 1055 1060 1088 1109 1114 1115 1142 1187 1197 1201 1221 1325 1339 1367 1377 1383 1393 1400 1401 1408 1412 1420 1423 1426 1432 1436 1438 1439 1442 1455 1457 1462 2767 2867 2869 2873 2874 2901 2906 2913 2917 2935 2943 2950 2957 2963 2983 2992 3005 3009 3015 3019 3026", "structure_Å": "Ta1 0.00 0.00 1.15; C2 -2.82 0.19 2.74; H3 -3.15 0.22 3.79; H4 -3.09 1.14 2.26; H5 -1.72 0.09 2.78; C6 -3.45 -1.01 2.01; C7 -2.97 -2.32 2.64; H8 -1.89 -2.44 2.49; H9 -3.18 -2.35 3.72; H10 -3.49 -3.18 2.17; C11 -4.98 -0.86 2.19; H12 -5.52 -1.69 1.72; H13 -5.35 0.10 1.76; H14 -5.25 -0.80 3.26; N15 -3.19 -1.01 0.54; C16 2.36 1.83 2.41; H17 3.02 1.05 2.02; H18 2.85 2.81 2.27; H19 2.21 1.68 3.49; N20 1.06 1.81 1.70; C21 0.15 2.79 2.33; H22 0.07 2.61 3.42; H23 0.50 3.82 2.15; H24 -0.87 2.72 1.89; C25 0.89 -2.41 2.98; H26 0.93 -2.91 2.01; H27 1.89 -2.50 3.45; H28 0.17 -2.94 3.63; N29 0.53 -1.00 2.84; C30 0.56 -0.37 4.15; H31 -0.13 -0.89 4.84; H32 1.57 -0.41 4.60; H33 0.25 0.69 4.11; Ta(s) -1.70 -0.81 -1.17; Ta(s) 1.65 -1.26 -0.88; N(s) -0.63 1.07 -0.68; Ta(s) 1.39 2.12 -0.47; N(s) -0.18 -1.67 0.14; Ta(s) -4.05 -3.09 -0.81; Ta(s) -4.45 0.21 -0.51"}}, "notes": ["Whatever has over nine atoms other than H is in a wider cell than the rest. Each energy is taken against its own cell's clean slab."], "doubts": ["Some of these results are doubtful; see the notes after them."], "notes_on_the_results": {"doubts": ["On a rigid slab the saddle has no imaginary mode, so its lowest one is left out of the rates."]}, "run_times": ["a search for a fragment's poses with the learned potential PET-MAD (201 atoms): 1,966 s on 16 vCPUs (Intel Xeon).", "a search for a step's saddles with the learned potential PET-MAD (201 atoms): 5,125 s on 16 vCPUs (Intel Xeon).", "rev-vdW-DF2 search for a saddle and its ends in our DFT code, with the learned potential PET-MAD choosing the steps, 2 runs (201 atoms): 5,048 to 9,193 s each on 16 vCPUs (Intel Xeon).", "rev-vdW-DF2 relaxation of a slab in our DFT code (168 atoms): 202 s on 16 vCPUs (Intel Xeon).", "a run of our DFT code that needed more memory, 2 runs (168 to 201 atoms): 312 to 610 s each on 16 vCPUs (AMD EPYC).", "rev-vdW-DF2 single point on a slab in our DFT code, with a search for lower electronic states, 2 runs (168 to 201 atoms): 890 to 981 s each on 32 vCPUs (AMD EPYC, Intel Xeon).", "r²SCAN+rVV10 single point on a slab in our DFT code, with a search for lower electronic states, 2 runs (168 to 201 atoms): 868 to 1,000 s each on 16 vCPUs (AMD EPYC, Intel Xeon).", "optB88-vdW single point on a slab in our DFT code, with a search for lower electronic states, 2 runs (168 to 201 atoms): 496 to 797 s each on 16 vCPUs (Intel Xeon).", "RPBE single point on a slab in our DFT code, with a search for lower electronic states, 2 runs (168 to 201 atoms): 385 to 431 s each on 16 vCPUs (Intel Xeon).", "rev-vdW-DF2 single point on a slab in our DFT code, with a search for lower electronic states (168 atoms): 192 s on 16 vCPUs (AMD EPYC).", "searches for saddles and their ends with a learned potential, and not DFT (201 atoms): 35 s on one shared H100.", "rev-vdW-DF2 force constants of an adsorbate by finite differences in our DFT code, 6 runs (201 atoms): 3,430 to 11,397 s each on 16 vCPUs (AMD EPYC, Intel Xeon)."]}